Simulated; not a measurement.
{"formula": "Sr2ScZrAs4", "space_group": "P2/m", "property": "relaxed structure and formation energy", "method": {"name": "r²SCAN+rVV10", "program": "dft"}, "notes": ["A learned potential took the relaxation's first steps, and DFT finished it. No distortion of lower symmetry was looked for, except any that an order of spins or orbitals brings, so the crystal may be unstable against one.", "The hull is built from a list of measured and predicted phases of these elements, in the same method. Most of those were relaxed by a learned potential and then loosely by DFT, which in a few left the potential's cell as it was.", "In our tests the cohesive energies of 22 transition metals missed by 0.4 eV per atom on average, and a compound carries its elements' errors in proportion.", "The states at the Fermi level are averaged over about 0.1 eV.", "A label such as Sr1 counts that element's sites, in the structure's order.", "Our list of phases has no other structure of this formula, so none was compared."], "structure": {"cell": {"a": 7.023, "b": 4.04, "c": 7.401, "beta": 108.3}, "sites": [["Sr", "1a", 0, 0, 0], ["Sr", "1e", 0.5, 0.5, 0], ["Sc", "1f", 0, 0.5, 0.5], ["Zr", "1g", 0.5, 0, 0.5], ["As", "2m", 0.2388, 0, 0.7104], ["As", "2n", 0.2645, 0.5, 0.2884]], "relaxed_in": "r²SCAN+rVV10", "before_relaxation": {"source": "a calculated one from the Alexandria database", "space_group": "P2/m", "cell": {"a": 7.065, "b": 4.069, "c": 7.451, "beta": 108.35}, "sites": [["Sr", "1a", 0, 0, 0], ["Sr", "1e", 0.5, 0.5, 0], ["Sc", "1f", 0, 0.5, 0.5], ["Zr", "1g", 0.5, 0, 0.5], ["As", "2m", 0.2385, 0, 0.7098], ["As", "2n", 0.2644, 0.5, 0.2886]]}}, "values": {"formation_energy_eV_per_atom": -1.363, "energy_above_hull_meV_per_atom": 60, "cohesive_energy_eV_per_atom": 4.65, "band_gap_eV": 0.0, "states_at_fermi_level_per_eV_per_atom": 0.32, "unenhanced_sommerfeld_coefficient_mJ_per_K2_per_mol_of_atoms": 0.76, "density_g_per_cm3": 5.09, "volume_Å3_per_atom": 24.92, "magnetic_order": "none", "dimensions_of_bonding": 3, "is_polar": false, "nearest_neighbours_Å": {"Zr–As": 2.75, "Sc–As": 2.77, "Sr–As": 3.08}, "neighbours": {"Sr1": "6 As (4 at 3.10 and 2 at 3.11 Å) [SrAs₆ octahedron, angles 81 to 99°]", "Sr2": "6 As (2 at 3.08 and 4 at 3.09 Å) [SrAs₆ octahedron, angles 81 to 99°]", "Sc": "6 As (4 at 2.77 and 2 at 2.78 Å) [ScAs₆ octahedron, angles 86 to 94°]", "Zr": "6 As (2 at 2.75 and 4 at 2.76 Å) [ZrAs₆ octahedron, angles 86 to 94°]", "As1": "1 Zr at 2.75 Å, 2 Sc at 2.77 Å and 3 Sr (2 at 3.09 and 1 at 3.11 Å)", "As2": "2 Zr at 2.76 Å, 1 Sc at 2.78 Å and 3 Sr (1 at 3.08 and 2 at 3.10 Å)"}, "lowest_mixture_of_other_formulas": [{"formula": "SrZrAs2", "space_group": "R-3m", "share_of_atoms": 0.5, "formation_energy_eV_per_atom": -1.393, "structure_is_from": "Alexandria"}, {"formula": "ScAs", "space_group": "Fm-3m", "share_of_atoms": 0.25, "formation_energy_eV_per_atom": -1.612, "structure_is_from": "the Materials Project"}, {"formula": "SrAs", "space_group": "P-62m", "share_of_atoms": 0.25, "formation_energy_eV_per_atom": -1.297, "structure_is_from": "the Materials Project"}], "energy_above_that_mixture_meV_per_atom": 60}, "notes_on_the_results": {"notes": ["Through its 6 As, Sr1 shares edges with 6 Sr, 4 Sc and 2 Zr, and corners with 6 Zr. Through its 6 As, Sr2 shares edges with 6 Sr, 2 Sc and 4 Zr, and corners with 6 Sc. Through its 6 As, Sc shares edges with 6 Sr, 2 Sc and 4 Zr, and corners with 6 Sr. Through its 6 As, Zr shares edges with 6 Sr, 4 Sc and 2 Zr, and corners with 6 Sr.", "The formation energy is relative to fcc Sr (ferromagnetic in r²SCAN+rVV10, unlike the real metal; the moments lower that metal by about 8 meV per Sr atom), hcp Sc (ferromagnetic in r²SCAN+rVV10, unlike the real metal; the moments lower that metal by about 40 meV per Sc atom), ω-Zr (lower in r²SCAN+rVV10 than its usual form) and grey As.", "No moments survive from a start with parallel spins."], "on_the_method": {"known_error": "On compounds with a large volume per atom in our tests, it missed measured formation enthalpies by 0.06 eV per atom and volumes by 1.7% on average. Its competing phases and elements may have used any of our builds. Put on one zero, their energies agreed within 0.13 meV per atom in nine of ten, but about one magnetic run in fifty ended in another state."}}, "run_times": {"relaxation_and_ground_state": ["The learned potential PET-MAD, first guess at the structure, which DFT may not use (8 atoms): 14 s on 4 vCPUs (AMD EPYC).", "r²SCAN+rVV10 single point, 2 runs (8 atoms): 7 s (168 k-points, light settings) and 9 s (50 k-points, spin-polarised) on 4 vCPUs (AMD EPYC).", "r²SCAN+rVV10 single point, 2 runs (8 atoms): 11 s (420 k-points) and 12 s (168 k-points, spin-polarised, light settings) on 16 vCPUs.", "r²SCAN+rVV10 relaxation (8 atoms, 200 k-points, 4 steps): 11 s on 16 vCPUs (Intel Xeon).", "r²SCAN+rVV10 single point with band energies (8 atoms, 240 k-points, bands at 324 k-points): 12 s on 16 vCPUs (AMD EPYC).", "Together these used 14 vCPU-minutes."]}}